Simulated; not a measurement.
{"formula": "CaY3Mn4Si4", "space_group": "P4mm", "property": "electric field gradients and quadrupole couplings", "method": {"name": "r²SCAN", "program": "dft", "known_error": "In our tests on 74 crystals, none a known magnet or with a U, 83 quadrupole couplings lay typically 10% from the measured ones, but small ones can be far off, and in four salts with nearly degenerate d orbitals Fe's Mössbauer splittings were mostly 1.6 to 3 times too large."}, "notes": ["The gradients are for atoms at rest. Vzz is the tensor's principal value of largest size. A coupling is the size of eQVzz/h, for the isotope's tabulated quadrupole moment Q (Stone, IAEA, INDC(NDS)-0833, 2021). A site's number counts its element's sites in the structure's order.", "The gradients are those of the magnetic state, whose order, uneven filling of the orbitals or slight distortion can give a site a gradient or an asymmetry that the structure's symmetry forbids. Where it makes a site's atoms differ, the largest is given. An NQR line leaves out the hyperfine field of that order, which would split it.", "The remaining notes are on the crystal's structure and ground state.", "r²SCAN can give a metal moments that are too large, or that the real one lacks, and can choose the wrong order.", "r²SCAN's large moments on Mn made several metals' volumes over 5% too large in our tests."], "structure": {"cell": {"a": 4.051, "c": 14.335}, "sites": [["Ca", "1a", 0, 0, 0], ["Y", "1a", 0, 0, 0.503], ["Y", "1b", 0.5, 0.5, 0.1612], ["Y", "1b", 0.5, 0.5, 0.6568], ["Mn", "2c", 0.5, 0, 0.331], ["Mn", "2c", 0.5, 0, 0.8283], ["Si", "1a", 0, 0, 0.2217], ["Si", "1a", 0, 0, 0.7179], ["Si", "1b", 0.5, 0.5, 0.4405], ["Si", "1b", 0.5, 0.5, 0.935]], "relaxed_in": "r²SCAN", "starting_structure": "a calculated one, made by putting other elements into a structure from the Materials Project or the Crystallography Open Database and relaxing it with the learned potential PET-OMat"}, "values": {"sites": {"Ca": {"Vzz_1e21_V_per_m2": 0.24, "asymmetry": 0.0, "isotope": "43Ca", "quadrupole_coupling_size_MHz": 0.232, "highest_NQR_line_MHz": 0.05}, "Y1": {"Vzz_1e21_V_per_m2": 0.17, "asymmetry": 0.0}, "Y2": {"Vzz_1e21_V_per_m2": 1.44, "asymmetry": 0.0}, "Y3": {"Vzz_1e21_V_per_m2": 0.76, "asymmetry": 0.0}, "Mn1": {"Vzz_1e21_V_per_m2": 0.3, "asymmetry": 0.5, "Vzz_axis": "at right angles to c", "isotope": "55Mn", "quadrupole_coupling_size_MHz": 2.39, "highest_NQR_line_MHz": 0.688}, "Mn2": {"Vzz_1e21_V_per_m2": -1.47, "asymmetry": 0.11, "Vzz_axis": "at right angles to c", "isotope": "55Mn", "quadrupole_coupling_size_MHz": 11.7, "highest_NQR_line_MHz": 3.5}, "Si1": {"Vzz_1e21_V_per_m2": 1.33, "asymmetry": 0.0}, "Si2": {"Vzz_1e21_V_per_m2": 0.25, "asymmetry": 0.0}, "Si3": {"Vzz_1e21_V_per_m2": 0.75, "asymmetry": 0.0}, "Si4": {"Vzz_1e21_V_per_m2": 0.7, "asymmetry": 0.0}}}, "ground_state": {"method": "r²SCAN", "program": "dft", "energy_above_hull_meV_per_atom": 22, "magnetic_order": "antiferromagnetic"}, "notes_on_the_results": {"notes": ["By Löwdin's projections, Mn1's d orbitals hold 5.59 electrons, and dxy + dx²−y² − (dxz + dyz)/2 − dz² is +0.03, with z along the axis of Vzz; Mn2's d orbitals hold 5.58 electrons, and dxy + dx²−y² − (dxz + dyz)/2 − dz² is −0.04, with z along the axis of Vzz. These counts move charge from anions to cations, so they compare only between sites with like neighbours, and to about 0.03 electron. A positive imbalance makes Vzz more positive, but uneven p orbitals, which aren't counted, often outweigh it.", "At Ca, Y1, Y2, Y3, Si1, Si2, Si3 and Si4, a coarser mesh of k-points may change the gradient by up to a quarter, or by 0.04 × 10²¹ V/m² where it is small."]}, "run_times": {"this_property": ["r²SCAN single point with electric field gradients, 2 runs (12 atoms, spin-polarised): 64 s (392 k-points) and 94 s (768 k-points) on 16 vCPUs.", "r²SCAN single point (12 atoms, 392 k-points, spin-polarised): 75 s on 16 vCPUs (Intel Xeon).", "Together these used 62 vCPU-minutes."]}}